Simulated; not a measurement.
{"material": "CuAl₂ on β-Ga₂O₃(010)", "family": "contacts to zinc oxide and gallium oxide", "design": {"semiconductor": "beta-Ga2O3", "face": "(010)", "contact": "CuAl2"}, "name": "CuAl₂ on β-Ga₂O₃(010)", "semiconductor": "beta-Ga2O3", "semiconductor_face": "(010)", "contact": "CuAl2", "contact_structure": "relaxed from COD 9012196", "contact_space_group": "I4/mcm", "spin": "none, so any magnetic order is left out", "terminating_element": null, "segregated_element": null, "method": "Periodic cells of alternating semiconductor and contact, each with two interfaces and its own orientation of the contact, which takes the strain. The learned potential PET-MAD chose each cell's endings and arrangement. The DFT code then relaxed all but the semiconductor's middle in r²SCAN (PAW, 480 eV). A barrier joins r²SCAN's Fermi level to the bulk's HSE06 band edges through the electrostatic potential in that middle. It and the interface energy are means of the cell's two interfaces. The interface energy is against the bulk semiconductor and the strained contact, whose strain energy is the learned potential's, at the chemical potentials given, which are in the middle of any range that is left free, and against the pure element for any added atoms. That with no reservoir has each cell at the potentials that favour it least, of those that the two crystals allow. A relaxation has settled once its forces are under 0.12 eV/Å and the next step promises under 0.03 eV, or once they are under 0.35 eV/Å and two steps have gained under 0.03 eV.", "check_against_measurements": {"summary": "This method failed its comparison with measurements on such contacts. Against published electron barriers of 28 contacts on ZnO and β-Ga₂O₃, it was 0.57 eV off (root mean square), and 0.28 eV too low on average. The difference between two contacts was 0.75 eV off, which is worse than the 0.25 eV of predicting none, as it makes barriers vary with the metal far more than measured ones do. Compounds and interface energies are unchecked. That comparison came before the search was made to favour stoichiometric faces, and a rerun of most of its cases was still worse than predicting none. The calculated gaps of ZnO and β-Ga₂O₃ are only 2.50 and 4.19 eV, against a measured 3.35 (as quoted in Allen's thesis, University of Canterbury, 2008) and 4.88 (as quoted by Mock et al., Physical Review B 96, 245205, 2017), so hole barriers are probably too low. So these values are this method's, and aren't known to be a real contact's.", "properties": {}}, "notes": ["every interface is clean and at 0 K; the search lets the outer 3 to 4 Å of each crystal mix, which for a reactive metal can take up most or all of the contact, as that may be only 11 Å thick", "the search is short and can miss the lowest arrangement, and the barriers have no image lowering or band bending", "the k-mesh is shifted to leave out the zone's centre, so states at a band's very edge aren't sampled; a negative barrier means that the Fermi level lies in the band, and its size is rough", "in choosing the cells, any more or less O than a stoichiometric face has was priced at whichever end of the semiconductor's range of chemical potentials favours it least"], "caution": "Some of these results are doubtful; see the notes after them.", "electron_barrier_eV": -0.05, "hole_barrier_eV": 4.24, "hse06_band_gap_eV": 4.19, "interface_energy_J_per_m2": -1.53, "interface_energy_with_no_reservoir_J_per_m2": -0.39, "values_are": "means over the cells", "cells_without_a_result": 0, "barrier_standard_error_eV": 0.27, "barrier_standard_error_is": "from the 0.27 eV by which such a contact's cells usually scatter", "chemical_potentials_against_the_elements_eV": {"Ga": -2.61, "O": -1.74, "Cu": -0.24, "Al": -0.12}, "cells": [{"contact_face": "(101)", "contact_strains_percent": [3.3, -3.2], "area_angstrom2": 69.1, "formula": "Al42Cu20Ga55O88", "electron_barrier_eV": -0.05, "hole_barrier_eV": 4.24, "interface_energy_J_per_m2": -1.53, "rough_electron_barriers_at_the_semiconductors_upper_and_lower_faces_from_the_field_in_its_middle_eV": [-0.18, 0.07], "k_mesh": [6, 2, 1], "largest_force_eV_per_angstrom": 0.026, "relaxation_settled": true, "thickest_mixed_layer_angstrom": 2.6, "contact_atoms": 62, "contact_atoms_over_3.6_angstrom_from_the_semiconductors": 28, "structure_from_the_learned_potential": {"lattice_angstrom": [[5.808, 0.0, 0.0], [2.884, 11.902, 0.0], [3.612, 4.002, 34.987]], "species": ["Al", "Al", "Al", "Cu", "Cu", "Cu", "Al", "Al", "Al", "Al", "Ga", "Cu", "Cu", "Cu", "Al", "Al", "Al", "Al", "O", "O", "Ga", "Al", "O", "O", "O", "O", "Ga", "Ga", "O", "O", "Ga", "Ga", "O", "O", "O", "O", "Ga", "Ga", "Ga", "Ga", "Ga", "Ga", "O", "O", "O", "O", "O", "O", "Ga", "Ga", "Ga", "Ga", "O", "O", "O", "O", "O", "O", "Ga", "Ga", "Ga", "Ga", "O", "O", "O", "O", "O", "O", "Ga", "Ga", "Ga", "Ga", "O", "O", "O", "O", "O", "O", "Ga", "Ga", "Ga", "Ga", "O", "O", "O", "O", "O", "O", "Ga", "Ga", "Ga", "Ga", "O", "O", "O", "O", "O", "O", "Ga", "Ga", "Ga", "Ga", "O", "O", "O", "O", "O", "O", "Ga", "Ga", "Ga", "Ga", "O", "O", "O", "O", "O", "O", "Ga", "Ga", "Ga", "Ga", "O", "O", "O", "O", "O", "O", "Ga", "Ga", "O", "O", "Ga", "Ga", "O", "O", "O", "O", "Ga", "Ga", "O", "O", "O", "Ga", "O", "O", "O", "Ga", "O", "Ga", "Ga", "Al", "O", "O", "O", "O", "Ga", "O", "O", "Al", "Al", "O", "Al", "Al", "Al", "O", "Cu", "O", "Cu", "Al", "Al", "Al", "Cu", "Cu", "Cu", "Al", "Al", "Al", "Al", "Al", "Al", "Cu", "Cu", "Cu", "Al", "Al", "Al", "Al", "Al", "Al", "Cu", "Cu", "Cu", "Al", "Al", "Al", "Al", "Al", "Al", "Cu", "Cu", "Cu", "Al", "Al", "Al"], "cartesian_positions_angstrom": [[2.122, 3.212, -13.419], [4.977, 7.116, -13.338], [7.964, 11.141, -13.416], [5.993, 9.579, -12.966], [6.042, 1.619, -12.963], [2.982, 5.565, -12.86], [4.928, 3.902, -12.733], [2.099, -0.014, -12.727], [1.96, 7.822, -12.634], [3.868, 9.512, -11.864], [3.921, 1.523, -11.809], [5.813, 7.868, -11.22], [2.945, 3.867, -11.22], [2.953, 11.841, -11.14], [1.513, 5.907, -10.506], [4.389, 5.962, -10.494], [7.281, 9.934, -10.427], [1.436, 1.925, -10.415], [5.862, 5.434, -9.442], [2.921, 6.393, -9.393], [4.151, 10.981, -9.278], [4.5, 1.064, -9.169], [5.916, 10.134, -9.119], [5.985, 2.099, -9.058], [2.789, 1.784, -9.022], [2.668, 9.734, -9.016], [5.597, 8.179, -8.986], [3.023, 3.78, -8.968], [4.426, 0.129, -7.656], [4.302, 11.803, -7.598], [5.838, 4.772, -7.673], [2.837, 7.153, -7.667], [7.008, 8.021, -7.604], [4.204, 3.97, -7.548], [1.646, 3.86, -7.584], [4.47, 7.951, -7.536], [7.323, 10.11, -7.506], [1.37, 1.799, -7.489], [4.336, 10.795, -6.06], [4.353, 1.093, -6.065], [2.966, 4.112, -6.018], [5.726, 7.791, -6.028], [2.735, 9.901, -6.059], [5.944, 2.006, -6.059], [5.938, 9.852, -6.094], [2.762, 2.055, -6.075], [2.838, 6.052, -6.158], [5.845, 5.851, -6.158], [5.802, 4.873, -4.557], [2.89, 7.029, -4.557], [7.328, 10.013, -4.557], [1.364, 1.888, -4.557], [4.192, 3.996, -4.557], [4.5, 7.906, -4.557], [1.58, 3.888, -4.557], [7.111, 8.013, -4.557], [4.309, 0.045, -4.557], [4.382, 11.857, -4.557], [4.339, 10.824, -3.038], [4.352, 1.078, -3.038], [2.982, 4.062, -3.038], [5.709, 7.839, -3.038], [2.729, 9.947, -3.038], [5.962, 1.955, -3.038], [5.926, 9.839, -3.038], [2.766, 2.062, -3.038], [2.847, 5.996, -3.038], [5.844, 5.906, -3.038], [5.802, 4.873, -1.519], [2.89, 7.029, -1.519], [7.328, 10.013, -1.519], [1.364, 1.888, -1.519], [4.192, 3.996, -1.519], [4.5, 7.906, -1.519], [1.58, 3.888, -1.519], [7.111, 8.013, -1.519], [4.309, 0.045, -1.519], [4.382, 11.857, -1.519], [4.339, 10.824, 0.0], [4.352, 1.078, 0.0], [2.982, 4.062, 0.0], [5.709, 7.839, 0.0], [2.729, 9.947, 0.0], [5.962, 1.955, 0.0], [5.926, 9.839, 0.0], [2.766, 2.062, 0.0], [2.847, 5.996, 0.0], [5.844, 5.906, 0.0], [5.802, 4.873, 1.519], [2.89, 7.029, 1.519], [7.328, 10.013, 1.519], [1.364, 1.888, 1.519], [4.192, 3.996, 1.519], [4.5, 7.906, 1.519], [1.58, 3.888, 1.519], [7.111, 8.013, 1.519], [4.309, 0.045, 1.519], [4.382, 11.857, 1.519], [4.339, 10.824, 3.038], [4.352, 1.078, 3.038], [2.982, 4.062, 3.038], [5.709, 7.839, 3.038], [2.729, 9.947, 3.038], [5.962, 1.955, 3.038], [5.926, 9.839, 3.038], [2.766, 2.062, 3.038], [2.847, 5.996, 3.038], [5.844, 5.906, 3.038], [5.802, 4.873, 4.557], [2.89, 7.029, 4.557], [7.328, 10.013, 4.557], [1.364, 1.888, 4.557], [4.192, 3.996, 4.557], [4.5, 7.906, 4.557], [1.58, 3.888, 4.557], [7.111, 8.013, 4.557], [4.309, 0.045, 4.557], [4.382, 11.857, 4.557], [4.346, 10.846, 6.103], [4.351, 1.06, 6.08], [2.985, 4.074, 6.037], [5.7, 7.85, 6.026], [2.736, 9.957, 6.103], [5.961, 1.932, 6.083], [5.929, 9.848, 6.111], [2.771, 2.047, 6.109], [2.832, 6.011, 6.1], [5.851, 5.922, 6.093], [1.377, 1.863, 7.546], [7.33, 10.035, 7.578], [1.601, 3.881, 7.556], [4.44, 7.954, 7.546], [2.841, 7.059, 7.605], [5.83, 4.872, 7.596], [4.231, 3.984, 7.577], [4.295, 0.044, 7.645], [7.083, 8.05, 7.675], [4.406, 11.836, 7.699], [2.985, 4.102, 8.999], [5.575, 7.814, 9.005], [5.965, 1.963, 9.051], [2.995, 6.022, 9.102], [5.954, 5.954, 9.124], [4.378, 1.063, 9.168], [5.846, 9.779, 9.166], [2.699, 9.998, 9.174], [2.834, 2.093, 9.166], [4.296, 10.872, 9.28], [1.613, 4.042, 10.38], [1.349, 2.212, 10.525], [7.222, 9.665, 10.602], [6.027, 5.054, 10.653], [4.343, 4.356, 10.661], [4.32, 0.015, 10.802], [4.839, 7.611, 10.806], [1.304, 0.174, 10.866], [3.387, 6.336, 10.877], [5.609, 10.178, 11.817], [5.637, 2.22, 11.792], [2.825, 0.024, 11.973], [5.636, 0.444, 12.054], [2.762, 2.027, 11.98], [4.182, 3.238, 12.078], [5.107, 8.6, 12.327], [2.053, 7.886, 12.397], [6.139, 5.352, 12.374], [2.352, 5.471, 12.87], [3.46, 8.891, 12.937], [4.227, 0.212, 14.069], [2.448, 2.073, 13.902], [5.526, 5.752, 13.979], [2.688, 9.903, 14.218], [1.019, 0.14, 14.354], [6.566, 7.997, 14.387], [3.759, 4.093, 14.353], [5.627, 2.391, 14.715], [5.858, 10.316, 15.066], [2.87, 6.404, 15.026], [1.743, 3.978, 15.903], [4.692, 7.984, 16.052], [4.932, 0.122, 16.312], [3.696, 2.373, 16.249], [6.592, 6.35, 16.29], [3.806, 10.35, 16.367], [4.645, 4.717, 16.607], [7.627, 8.695, 16.633], [1.8, 0.788, 16.742], [5.716, 2.419, 17.843], [2.837, 6.362, 17.862], [5.79, 10.298, 17.929], [3.744, 0.83, 18.289], [6.641, 4.775, 18.157], [3.742, 8.748, 18.24], [2.852, 3.209, 18.501], [5.737, 7.157, 18.549], [2.865, 11.094, 18.696], [1.789, 0.848, 19.806], [4.689, 4.807, 19.768], [7.538, 8.76, 19.78], [6.608, 11.095, 20.169], [0.878, 3.207, 20.055], [3.73, 7.165, 20.094], [4.734, 1.602, 20.382], [1.797, 5.572, 20.375], [4.629, 9.552, 20.451]]}, "structure_relaxed_in_r2scan": {"lattice_angstrom": [[5.808, 0.0, 0.0], [2.884, 11.902, 0.0], [3.618, 4.038, 34.912]], "species": ["Al", "Al", "Al", "Cu", "Cu", "Cu", "Al", "Al", "Al", "Al", "Ga", "Cu", "Cu", "Cu", "Al", "Al", "Al", "Al", "O", "O", "Ga", "Al", "O", "O", "O", "O", "Ga", "Ga", "O", "O", "Ga", "Ga", "O", "O", "O", "O", "Ga", "Ga", "Ga", "Ga", "Ga", "Ga", "O", "O", "O", "O", "O", "O", "Ga", "Ga", "Ga", "Ga", "O", "O", "O", "O", "O", "O", "Ga", "Ga", "Ga", "Ga", "O", "O", "O", "O", "O", "O", "Ga", "Ga", "Ga", "Ga", "O", "O", "O", "O", "O", "O", "Ga", "Ga", "Ga", "Ga", "O", "O", "O", "O", "O", "O", "Ga", "Ga", "Ga", "Ga", "O", "O", "O", "O", "O", "O", "Ga", "Ga", "Ga", "Ga", "O", "O", "O", "O", "O", "O", "Ga", "Ga", "Ga", "Ga", "O", "O", "O", "O", "O", "O", "Ga", "Ga", "Ga", "Ga", "O", "O", "O", "O", "O", "O", "Ga", "Ga", "O", "O", "Ga", "Ga", "O", "O", "O", "O", "Ga", "Ga", "O", "O", "O", "Ga", "O", "O", "O", "Ga", "O", "Ga", "Ga", "Al", "O", "O", "O", "O", "Ga", "O", "O", "Al", "Al", "O", "Al", "Al", "Al", "O", "Cu", "O", "Cu", "Al", "Al", "Al", "Cu", "Cu", "Cu", "Al", "Al", "Al", "Al", "Al", "Al", "Cu", "Cu", "Cu", "Al", "Al", "Al", "Al", "Al", "Al", "Cu", "Cu", "Cu", "Al", "Al", "Al", "Al", "Al", "Al", "Cu", "Cu", "Cu", "Al", "Al", "Al"], "cartesian_positions_angstrom": [[2.042, 3.168, -13.339], [4.961, 7.059, -13.31], [7.93, 11.104, -13.368], [5.985, 9.569, -12.989], [6.002, 1.581, -12.944], [2.939, 5.56, -12.858], [4.827, 3.817, -12.722], [2.093, -0.006, -12.699], [1.98, 7.838, -12.626], [3.88, 9.478, -11.845], [3.894, 1.483, -11.763], [5.816, 7.874, -11.243], [2.916, 3.885, -11.204], [2.927, 11.825, -11.134], [1.518, 5.925, -10.521], [4.365, 5.938, -10.509], [7.31, 9.883, -10.442], [1.408, 1.921, -10.448], [5.861, 5.487, -9.416], [2.914, 6.396, -9.374], [4.167, 10.988, -9.304], [4.502, 1.046, -9.182], [5.938, 10.122, -9.08], [5.987, 2.09, -9.033], [2.794, 1.795, -8.98], [2.684, 9.738, -8.986], [5.585, 8.17, -9.014], [3.055, 3.778, -8.977], [4.424, 0.13, -7.642], [4.31, 11.804, -7.595], [5.85, 4.775, -7.688], [2.839, 7.168, -7.68], [7.005, 8.015, -7.576], [4.221, 3.967, -7.523], [1.659, 3.871, -7.559], [4.474, 7.956, -7.524], [7.315, 10.111, -7.525], [1.378, 1.799, -7.51], [4.334, 10.798, -6.079], [4.356, 1.095, -6.078], [2.971, 4.116, -6.044], [5.724, 7.791, -6.053], [2.726, 9.921, -6.041], [5.957, 1.988, -6.041], [5.939, 9.86, -6.059], [2.763, 2.052, -6.04], [2.844, 6.063, -6.146], [5.844, 5.846, -6.142], [5.802, 4.873, -4.557], [2.89, 7.029, -4.557], [7.328, 10.013, -4.557], [1.364, 1.888, -4.557], [4.192, 3.996, -4.557], [4.5, 7.906, -4.557], [1.58, 3.888, -4.557], [7.111, 8.013, -4.557], [4.309, 0.045, -4.557], [4.382, 11.857, -4.557], [4.339, 10.824, -3.038], [4.352, 1.078, -3.038], [2.982, 4.062, -3.038], [5.709, 7.839, -3.038], [2.729, 9.947, -3.038], [5.962, 1.955, -3.038], [5.926, 9.839, -3.038], [2.766, 2.062, -3.038], [2.847, 5.996, -3.038], [5.844, 5.906, -3.038], [5.802, 4.873, -1.519], [2.89, 7.029, -1.519], [7.328, 10.013, -1.519], [1.364, 1.888, -1.519], [4.192, 3.996, -1.519], [4.5, 7.906, -1.519], [1.58, 3.888, -1.519], [7.111, 8.013, -1.519], [4.309, 0.045, -1.519], [4.382, 11.857, -1.519], [4.339, 10.824, 0.0], [4.352, 1.078, 0.0], [2.982, 4.062, 0.0], [5.709, 7.839, 0.0], [2.729, 9.947, 0.0], [5.962, 1.955, 0.0], [5.926, 9.839, 0.0], [2.766, 2.062, 0.0], [2.847, 5.996, 0.0], [5.844, 5.906, 0.0], [5.802, 4.873, 1.519], [2.89, 7.029, 1.519], [7.328, 10.013, 1.519], [1.364, 1.888, 1.519], [4.192, 3.996, 1.519], [4.5, 7.906, 1.519], [1.58, 3.888, 1.519], [7.111, 8.013, 1.519], [4.309, 0.045, 1.519], [4.382, 11.857, 1.519], [4.339, 10.824, 3.038], [4.352, 1.078, 3.038], [2.982, 4.062, 3.038], [5.709, 7.839, 3.038], [2.729, 9.947, 3.038], [5.962, 1.955, 3.038], [5.926, 9.839, 3.038], [2.766, 2.062, 3.038], [2.847, 5.996, 3.038], [5.844, 5.906, 3.038], [5.802, 4.873, 4.557], [2.89, 7.029, 4.557], [7.328, 10.013, 4.557], [1.364, 1.888, 4.557], [4.192, 3.996, 4.557], [4.5, 7.906, 4.557], [1.58, 3.888, 4.557], [7.111, 8.013, 4.557], [4.309, 0.045, 4.557], [4.382, 11.857, 4.557], [4.347, 10.848, 6.121], [4.362, 1.059, 6.094], [2.993, 4.073, 6.064], [5.703, 7.85, 6.052], [2.732, 9.967, 6.086], [5.978, 1.918, 6.07], [5.93, 9.849, 6.08], [2.78, 2.046, 6.078], [2.835, 6.012, 6.084], [5.848, 5.919, 6.083], [1.396, 1.867, 7.562], [7.336, 10.034, 7.596], [1.617, 3.888, 7.531], [4.449, 7.938, 7.544], [2.844, 7.053, 7.605], [5.851, 4.885, 7.614], [4.245, 4.003, 7.564], [4.304, 0.043, 7.635], [7.081, 8.041, 7.629], [4.406, 11.834, 7.692], [3.026, 4.09, 9.039], [5.575, 7.831, 9.03], [5.969, 1.957, 9.022], [2.998, 6.016, 9.083], [5.956, 5.966, 9.129], [4.39, 1.05, 9.183], [5.86, 9.796, 9.111], [2.713, 9.983, 9.148], [2.839, 2.085, 9.119], [4.299, 10.878, 9.302], [1.585, 4.029, 10.325], [1.336, 2.201, 10.536], [7.203, 9.68, 10.615], [6.011, 5.04, 10.657], [4.336, 4.322, 10.619], [4.311, -0.013, 10.76], [4.818, 7.645, 10.793], [1.296, 0.169, 10.837], [3.352, 6.392, 10.865], [5.597, 10.164, 11.74], [5.608, 2.194, 11.726], [2.811, 0.023, 11.998], [5.598, 0.433, 12.077], [2.732, 2.026, 11.945], [4.175, 3.232, 12.096], [5.078, 8.617, 12.371], [2.032, 7.864, 12.426], [6.148, 5.353, 12.359], [2.41, 5.407, 12.828], [3.4, 8.949, 12.862], [4.206, 0.208, 14.041], [2.435, 2.059, 13.904], [5.518, 5.723, 13.98], [2.643, 9.887, 14.221], [1.02, 0.114, 14.362], [6.509, 7.998, 14.359], [3.753, 4.068, 14.34], [5.602, 2.361, 14.753], [5.846, 10.294, 15.06], [2.806, 6.396, 14.974], [1.718, 3.972, 15.868], [4.638, 7.942, 16.01], [4.868, 0.024, 16.28], [3.652, 2.348, 16.233], [6.561, 6.331, 16.261], [3.79, 10.334, 16.317], [4.641, 4.716, 16.582], [7.639, 8.684, 16.587], [1.79, 0.773, 16.74], [5.706, 2.402, 17.797], [2.803, 6.37, 17.833], [5.769, 10.283, 17.895], [3.756, 0.81, 18.259], [6.643, 4.783, 18.153], [3.746, 8.758, 18.198], [2.836, 3.186, 18.472], [5.709, 7.163, 18.504], [2.869, 11.097, 18.653], [1.775, 0.834, 19.731], [4.684, 4.822, 19.75], [7.547, 8.77, 19.758], [6.604, 11.093, 20.123], [0.855, 3.208, 20.002], [3.697, 7.169, 20.04], [4.701, 1.637, 20.332], [1.731, 5.626, 20.364], [4.637, 9.543, 20.382]]}}], "notes_on_the_results": {"notes": ["in cell 1 one or more of the contact's atoms have at least four O neighbours, as in their oxide, which the mixed layer's thickness can miss; the barrier is that of this reacted interface", "at electron barriers under 0.31 eV the Fermi level is inside r²SCAN's own conduction band, whose electrons may hold the barrier up", "in its cell the two crystals have mixed, so the interface isn't abrupt: the barrier there is that of the mixed layer found, and not of the contact's own crystal and face, and the interface energy includes the heat of that reaction, as far as this thin cell and short search let it go", "the search could add or remove atoms at the chemical potentials given, as if from a reservoir, and the interface energy includes what that gained; had the two crystals been their only source, with pure elements left over, the same cells would give −0.39 J/m², or less if those elements reacted in turn", "the valence edge is the highest level on the k-mesh, without spin–orbit coupling, so the gap and the hole barrier may be a little over this method's converged values"]}, "run_times": ["structure search with the learned potential PET-MAD (205 atoms): 1,134 s on 16 vCPUs (AMD EPYC).", "r²SCAN relaxation (205 atoms): 196 s on 16 vCPUs (AMD EPYC).", "r²SCAN single point (205 atoms): 1,979 s on 16 vCPUs (Intel Xeon)."]}